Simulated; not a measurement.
{"formula": "Fe8Ir", "space_group": "I4/mmm", "property": "magnetic ground state among collinear orders", "method": {"name": "r²SCAN", "program": "dft", "known_error": "On metals of V to Ni other than oxides and halides in our tests, it told rightly whether a magnet has a net moment or is an antiferromagnet in 82 of 96, made strong magnets' net moments 14% too large on average, and gave moments to 13 of 22 that have no magnetic order. Its competing phases and elements may have used one too. Put on one zero, their energies agreed within 0.13 meV per atom in nine of ten, but about one magnetic run in fifty ended in another state."}, "notes": ["The moments are spins alone, and a site's is that within a sphere whose radius is about 0.4 of its atom's shortest bond.", "A label such as Fe1 counts that element's sites, in the structure's order.", "The values with spin–orbit coupling rest on a further run, with no atom moved and the spins started along c. All the others leave it out.", "Moments that are too large can reverse the polarisation's sign, as they do in iron.", "r²SCAN puts the magnetic metals Cr, Fe and Co too low in energy beside many of their compounds, so one that has been made can seem unstable, most of all where that element is among its competing phases.", "In our tests r²SCAN made most magnetic metals' net moments too large, a few by over half. A weak moment can be several times too large, and even a large one may not be real."], "caution": "Some of these results are doubtful; see the notes after them.", "values": {"magnetic_order": "ferromagnetic", "kind_of_order_is_decided_in_this_method": true, "net_moment_μB_per_formula_unit": 22.53, "magnetisation_T": 2.39, "site_moments_μB": {"Fe1": 2.88, "Fe2": 2.86, "Ir": 0.68}, "spin_polarisation_at_fermi_level_percent": -53, "with_spin_orbit": {"sizes_of_spin_moments_μB": {"Fe": 2.88, "Ir": 0.65}, "net_spin_moment_μB_per_formula_unit": 22.54}, "without_it_on_the_same_k_points": {"sizes_of_spin_moments_μB": {"Fe": 2.89, "Ir": 0.69}, "net_spin_moment_μB_per_formula_unit": 22.65}, "list_of_orders": [{"order": "parallel spins", "energy_meV_per_magnetic_atom": 0}, {"order": "spins opposed in 1/4 of the Fe1–Fe1 pairs at 2.44 Å, 1/4 of the Fe2–Fe2 pairs at 2.49 Å and 1/4 of the Fe1–Fe2 pairs at 2.52 Å", "energy_meV_per_magnetic_atom": 178}, {"order": "spins opposed in all of the Fe1–Fe1 pairs at 2.44 Å, none of the Fe2–Fe2 pairs at 2.49 Å and half of the Fe1–Fe2 pairs at 2.52 Å", "energy_meV_per_magnetic_atom": 276}]}, "structure": {"cell": {"a": 8.709, "c": 2.894}, "sites": [["Fe", "8h", 0.33, 0.33, 0], ["Fe", "8i", 0.3355, 0, 0], ["Ir", "2a", 0, 0, 0]], "relaxed_in": "r²SCAN", "starting_structure": "a calculated one from the Alexandria database"}, "ground_state": {"method": "r²SCAN", "program": "dft", "energy_above_hull_meV_per_atom": 6}, "notes_on_the_results": {"notes": ["By their coarse meshes of k-points, the list's energies can be several meV off.", "The polarisation is averaged over about 0.1 eV, and is negative since it favours the minority spin.", "This is the lowest state found from 12 collinear starts. The list's distances and energies, per Fe, are from rougher runs with fewer k-points, on the structure relaxed from parallel spins. With the two compared states relaxed and with the full k-points, the best other state of short period (spins opposed in all of the Fe1–Fe1 pairs at 2.44 Å, all of Fe2–Fe2 at 2.49 Å and none of Fe1–Fe2 at 2.52 Å) lies 262 meV per Fe higher. An order that turns over less often, as with two layers up and two down, lies closer to parallel spins, at +169 meV per Fe with the full k-points, but isn't counted as the best other state. The list leaves out further states, from +279 up."]}}